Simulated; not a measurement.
{"formula": "BaO2", "space_group": "I4/mmm", "property": "phonon spectrum", "method": {"name": "harmonic phonons by finite displacements in r²SCAN", "program": "The DFT code for the forces and phonopy 4.13 for the interpolation, with our own scripts for the force constants and sums", "known_error": "In our tests of r²SCAN on insulators without moments, the highest optical frequency at Γ, without any longitudinal shift, was typically 1.3% from the measured one (91 crystals) and the entropy at 298 K 1.2% (62), with nine in ten within about 6 and 4%, but one soft polar mode was 30% too low."}, "notes": ["The force constants are from frozen waves at 21 distinct wavevectors, on a superlattice that is at least 20 Å across.", "The LO–TO splitting is from Born charges and ε∞ found by perturbation theory with r²SCAN.", "The sums over the modes are given whether or not the crystal survives to each temperature, and leave out anharmonicity and thermal expansion.", "An instability between the calculated wavevectors could be missed, as could a weak one to a uniform strain.", "The Debye temperature is that of a Debye spectrum with the same mean frequency, and can lie far from the usual one, which rests on the sound waves.", "The dispersion's lines are in the reciprocal axes of the conventional cell, and run from Γ up to the wave that doubles the primitive cell. A point with * is interpolated, which is least sure for the lowest branches, and can make a real mode imaginary. At ζ = 0 the longitudinal modes have their shift for that direction.", "Wavevectors q are in the reciprocal axes of the conventional cell.", "The remaining notes are on the crystal's structure and ground state.", "The gap in r²SCAN is typically 20 to 30% too narrow, by our tests."], "caution": "The crystal's structure or ground state is in some doubt; see the notes after the results.", "values": {"has_imaginary_modes": false, "highest_frequency_cm-1": 912, "optical_frequencies_at_gamma_cm-1": [169, 169, 176, 187, 187, 908], "frequencies_at_zone_boundary_cm-1": {"q = (0, 0, 1)": [64, 64, 126, 177, 177, 198, 198, 272, 912], "q = (1/2, 0, 1/2)": [76, 82, 151, 166, 174, 200, 206, 318, 908], "q = (1/2, 1/2, 0)": [78, 88, 123, 174, 201, 213, 225, 241, 908]}, "dispersion_cm-1": {"(ζ, 0, 0)": {"ζ = 0": [0, 0, 0, 169, 176, 187, 187, 355, 908], "ζ = 1/4": [49, 56, 100, 172, 182, 184, 188, 340, 907], "ζ = 1/2": [77, 88, 151, 152, 172, 206, 222, 303, 908], "ζ = 3/4": [73, 115, 119, 164, 173, 205, 252, 257, 910], "ζ = 1": [64, 64, 126, 177, 177, 198, 198, 272, 912]}, "(ζ, ζ, 0)": {"ζ = 0": [0, 0, 0, 169, 176, 187, 187, 355, 908], "ζ = 1/8*": [35, 37, 74, 172, 173, 184, 193, 344, 908], "ζ = 1/4": [58, 65, 124, 158, 174, 196, 212, 302, 907], "ζ = 3/8*": [73, 83, 132, 174, 181, 209, 233, 251, 908], "ζ = 1/2": [78, 88, 123, 174, 201, 213, 225, 241, 908]}, "(0, 0, ζ)": {"ζ = 0": [0, 0, 0, 169, 169, 187, 187, 337, 908], "ζ = 1/4*": [29, 29, 57, 166, 166, 191, 191, 330, 910], "ζ = 1/2": [48, 48, 101, 173, 173, 192, 192, 307, 911], "ζ = 3/4*": [60, 60, 121, 177, 177, 196, 196, 283, 912], "ζ = 1": [64, 64, 126, 177, 177, 198, 198, 272, 912]}}, "density_of_states": {"bin_width_cm-1": 50, "percent_of_modes": [1, 19, 11, 29, 18, 5, 5, 0, 0, 0, 0, 0, 0, 0, 0, 0, 0, 0, 11]}, "mean_frequency_cm-1": 251, "mean_frequency_by_element_cm-1": {"Ba": 103, "O": 324}, "debye_temperature_of_the_mean_frequency_K": 481, "widest_gap_cm-1": 552, "branch_groups": [{"branches": 8, "range_cm-1": [0, 355], "kinetic_energy_percent": {"O": 63, "Ba": 37}}, {"branches": 1, "range_cm-1": [907, 912], "kinetic_energy_percent": {"O": 100}}], "zero_point_energy_meV_per_atom": 46.6, "vibrational_free_energy_meV_per_atom": {"50 K": 46, "100 K": 43, "200 K": 26, "298 K": 0, "600 K": -121, "1000 K": -338}, "vibrational_entropy_J_per_K_mol_atoms": {"50 K": 2.9, "100 K": 9.8, "200 K": 21.6, "298 K": 29.8, "600 K": 45.7, "1000 K": 58.0}, "isochoric_heat_capacity_J_per_K_mol_atoms": {"50 K": 6.1, "100 K": 13.9, "200 K": 19.6, "298 K": 21.5, "600 K": 23.7, "1000 K": 24.5}, "isochoric_specific_heat_at_298_K_J_per_g_K": 0.381, "mean_on_site_force_constant_N_per_m": {"Ba": 101, "O": 165}, "rms_displacement_along_one_axis_at_298_K_Å": {"Ba": 0.087, "O": 0.111}, "rms_displacement_along_one_axis_at_0_K_Å": {"Ba": 0.037, "O": 0.069}, "rms_displacement_by_axis_at_298_K_Å": {"Ba": {"c": 0.092, "perpendicular to c": 0.085}, "O": {"c": 0.086, "perpendicular to c": 0.122}}}, "measured": ["The measured highest Raman-active phonon that isn't an LO mode is 843 cm⁻¹, by Raman scattering (de Waal et al., Journal of Raman Spectroscopy, 1998).", "A measured frequency includes anharmonicity, which a harmonic one leaves out, and a mode that the measurement doesn't see can lie higher.", "Measured: heat capacity 66.9 J/(mol K) (298 K).", "Measured: heat capacity 66.9 J/(mol K), or 22.3 J/(K·mol of atoms) (298 K).", "Measured: standard entropy 31 J/(K·mol of atoms) (298 K).", "Measured: standard entropy 93.1 J/(mol K), or 31 J/(K·mol of atoms) (298 K).", "Measured: standard entropy 93.1 J/(mol K) (298 K)."], "structure": {"cell": {"a": 3.81, "c": 6.858}, "sites": [["Ba", "2a", 0, 0, 0], ["O", "4e", 0, 0, 0.3921]], "relaxed_in": "r²SCAN", "starting_structure": "a measured one from the Crystallography Open Database"}, "ground_state": {"method": "r²SCAN", "program": "dft", "energy_above_hull_meV_per_atom": 0, "magnetic_order": "none"}, "notes_on_the_results": {"notes": ["The optical frequencies at Γ are without the shift of the longitudinal modes, which takes none above the highest.", "The zone's boundary is listed only where a wave doubles the cell. The softest mode there has 92% of its kinetic energy on Ba, and moves the atoms mostly perpendicular to c. Ba moves furthest.", "The remaining notes are on the crystal's structure and ground state.", "Learned potentials relaxed some other structures of this formula and put them higher, and DFT didn't calculate them, so one may still be lower."]}, "run_times": {"this_property": ["r²SCAN single point, 25 runs: from 2 s (3 atoms, 512 k-points) to 28 s (12 atoms, 128 k-points) on 4 vCPUs (AMD EPYC), summing to 6.0 min.", "r²SCAN single point, 35 runs (24 atoms, 64 k-points): 11 to 39 s each on 16 vCPUs, summing to 13 min.", "r²SCAN DFPT permittivity and Born charges with their ground state (3 atoms, 7×7×7 k-mesh): 16 s on 4 vCPUs (AMD EPYC).", "phonopy, phonon spectrum and thermal properties from given force constants (3 atoms): 2 s on 4 vCPUs (Intel Xeon).", "phonopy, phonon density of states from given force constants (3 atoms): 2 s on 4 vCPUs (Intel Xeon).", "phonopy, phonon dispersion from given force constants (3 atoms): 2 s on 4 vCPUs (Intel Xeon).", "Together these used 3.9 vCPU-hours."]}}